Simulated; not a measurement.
{"formula": "Sc3IrSi3", "space_group": "C2/m", "property": "relaxed structure and formation energy", "method": {"name": "r²SCAN", "program": "dft", "known_error": "On alloys and other crystals with few anions or none in our tests, it missed measured formation enthalpies by 0.05 eV per atom and volumes by 1.5% on average. Its competing phases and elements may have used any of our builds. Put on one zero, their energies agreed within 0.13 meV per atom in nine of ten, but about one magnetic run in fifty ended in another state."}, "notes": ["A learned potential took the relaxation's first steps, and DFT finished it. No distortion of lower symmetry was looked for, except any that an order of spins or orbitals brings, so the crystal may be unstable against one.", "The values with spin–orbit coupling rest on a further run, with no atom moved. All the others leave it out.", "The hull is built from a list of measured and predicted phases of these elements, in the same method. Most of those were relaxed by a learned potential and then loosely by DFT, which in a few left the potential's cell as it was.", "In our tests the cohesive energies of 22 transition metals missed by 0.4 eV per atom on average, and a compound carries its elements' errors in proportion.", "The states at the Fermi level are averaged over about 0.1 eV.", "A label such as Sc1 counts that element's sites, in the structure's order.", "The formation energy is relative to hcp Sc (ferromagnetic in r²SCAN, unlike the real metal; the moments lower that metal by about 40 meV per Sc atom), fcc Ir and diamond Si."], "values": {"formation_energy_eV_per_atom": -1.003, "energy_above_hull_meV_per_atom": 37, "cohesive_energy_eV_per_atom": 5.75, "band_gap_eV": 0.0, "states_at_fermi_level_per_eV_per_atom": 0.45, "unenhanced_sommerfeld_coefficient_mJ_per_K2_per_mol_of_atoms": 1.05, "density_g_per_cm3": 5.61, "volume_Å3_per_atom": 17.38, "magnetic_order": "none", "formation_energy_with_spin_orbit_eV_per_atom": -0.999, "band_gap_with_spin_orbit_eV": 0.0, "states_at_fermi_level_with_spin_orbit_per_eV_per_atom": 0.45, "dimensions_of_bonding": 3, "is_polar": false, "nearest_neighbours_Å": {"Ir–Si": 2.35, "Si–Si": 2.41, "Sc–Si": 2.74}, "neighbours": {"Sc1": "6 Si (2 at 2.74, 2 at 2.88 and 2 at 2.92 Å), 4 Ir (1 at 2.94 and 3 at 2.95 Å) and 5 Sc at 3.38 to 3.54 Å [1 more Si at 3.34 Å]", "Sc2": "7 Si at 2.78 to 3.00 Å and 8 Sc at 3.27 to 3.66 Å", "Sc3": "6 Si at 2.75 to 2.97 Å, 2 Ir at 3.11 Å and 7 Sc at 3.27 to 3.66 Å", "Ir": "4 Si (2 at 2.35, 1 at 2.42 and 1 at 2.47 Å), 6 Sc (1 at 2.94, 3 at 2.95 and 2 at 3.11 Å) and 2 Ir at 3.01 Å", "Si1": "3 Ir (2 at 2.35 and 1 at 2.42 Å), 1 Si at 2.41 Å and 5 Sc (1 at 2.75, 2 at 2.88 and 2 at 2.92 Å)", "Si2": "2 Si at 2.45 and 2.46 Å (99° apart) and 7 Sc at 2.77 to 3.00 Å", "Si3": "1 Si at 2.46 Å, 1 Ir at 2.47 Å and 7 Sc at 2.74 to 2.97 Å"}, "lowest_mixture_of_other_formulas": [{"formula": "ScSi", "space_group": "Cmcm", "share_of_atoms": 0.571, "formation_energy_eV_per_atom": -0.87, "structure_is_from": "the Materials Project"}, {"formula": "ScIrSi", "space_group": "Pnma", "share_of_atoms": 0.429, "formation_energy_eV_per_atom": -1.234, "structure_is_from": "the Materials Project"}], "energy_above_that_mixture_meV_per_atom": 23}, "structure": {"cell": {"a": 10.038, "b": 4.038, "c": 12.824, "beta": 110.59}, "sites": [["Sc", "4i", 0.0187, 0, 0.3735], ["Sc", "4i", 0.1011, 0, 0.9213], ["Sc", "4i", 0.239, 0, 0.2258], ["Ir", "4i", 0.2549, 0, 0.5883], ["Si", "4i", 0.373, 0, 0.4531], ["Si", "4i", 0.3827, 0, 0.9257], ["Si", "4i", 0.4614, 0, 0.7644]], "relaxed_in": "r²SCAN", "before_relaxation": {"source": "a calculated one from the Alexandria database", "space_group": "C2/m", "cell": {"a": 10.063, "b": 4.047, "c": 12.832, "beta": 110.5}, "sites": [["Sc", "4i", 0.0176, 0, 0.3728], ["Sc", "4i", 0.1017, 0, 0.9216], ["Sc", "4i", 0.2389, 0, 0.2252], ["Ir", "4i", 0.2555, 0, 0.5891], ["Si", "4i", 0.3737, 0, 0.4524], ["Si", "4i", 0.3827, 0, 0.9263], ["Si", "4i", 0.4629, 0, 0.7651]]}}, "notes_on_the_results": {"notes": ["The crystal lies 37 meV per atom above another structure of this formula, one from the Materials Project in space group Pnma. That structure has a formation energy of −1.040 eV per atom and 17.0 Å³ per atom, and is listed with 28 atoms in its primitive cell. On its own mesh of k-points, that structure's gap is zero in r²SCAN. The Materials Project or the COD lists a sample in that space group.", "No lower state came from starting with parallel or opposed spins."]}, "run_times": {"relaxation_and_ground_state": ["The learned potential PET-MAD, first guess at the structure, which DFT may not use (14 atoms): 15 s on 4 vCPUs (AMD EPYC).", "r²SCAN single point, 2 runs (14 atoms): 11 s (144 k-points, light settings) and 18 s (36 k-points, spin-polarised) on 4 vCPUs (Intel Xeon).", "r²SCAN single point, 10 runs (14 atoms): from 7 s to 39 s (both of those: 144 k-points, spin-polarised, light settings) on 16 vCPUs, summing to 2.6 min.", "r²SCAN relaxation (14 atoms, 180 k-points, 7 steps): 15 s on 16 vCPUs (AMD EPYC).", "r²SCAN single point with band energies (14 atoms, 225 k-points, bands at 252 k-points): 16 s on 16 vCPUs (AMD EPYC).", "r²SCAN single point with density of states (14 atoms, 98 k-points, 784-point k-mesh for the density of states): 10 s on 16 vCPUs (AMD EPYC).", "r²SCAN+SOC single point with density of states (14 atoms, 98 k-points, 784-point k-mesh for the density of states): 55 s on 16 vCPUs (AMD EPYC).", "Together these used 71 vCPU-minutes."]}}